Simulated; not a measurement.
{"formula": "BaSn2Bi2", "space_group": "R-3m", "property": "Mössbauer parameters", "of": {"nucleus": "119Sn"}, "method": {"name": "r²SCAN+rVV10", "program": "dft", "known_error": "In our tests its isomer shifts missed 27 measured ones by 0.12 mm/s on average, and its splittings were typically a quarter off, and too large for tin(II)."}, "notes": ["The parameters are for atoms at rest. Velocities are for the γ ray of 23.87 keV. The splitting has the sign of eQVzz, for the excited level's tabulated quadrupole moment Q of −132 mb (Stone, IAEA, INDC(NDS)-0833, 2021).", "The isomer shift is against CaSnO₃ or SnO₂, from the density at the nucleus by a straight line that is fitted to the measured shifts of 27 sites. How well it ranks similar crystals hasn't been tested.", "Spin–orbit coupling is left out, which can move the gradients at and beside Sn and Bi. In our tests it moved some heavy elements' by next to nothing, and Bi's in Bi₂Se₃ by over half."], "caution": "The crystal's structure or ground state is in some doubt; see the notes after the results.", "structure": {"cell": {"a": 4.642, "c": 28.599}, "sites": [["Ba", "3a", 0, 0, 0], ["Sn", "6c", 0, 0, 0.2023], ["Bi", "6c", 0, 0, 0.4132]], "relaxed_in": "r²SCAN+rVV10", "starting_structure": "a calculated one from the Alexandria database"}, "values": {"sites": {"Sn": {"isomer_shift_mm_per_s": 2.84, "quadrupole_splitting_mm_per_s": 0.26, "Vzz_1e21_V_per_m2": -3.08, "asymmetry": 0, "Vzz_axis": "along c"}}}, "ground_state": {"method": "r²SCAN+rVV10", "program": "dft", "energy_above_hull_meV_per_atom": 65, "magnetic_order": "none"}, "notes_on_the_results": {"notes": ["By Löwdin's projections, Sn's valence shell holds 1.68 s and 2.25 p electrons, of which the p orbital along the axis of Vzz holds 0.79 electrons, and the two across it 0.73 each on average. These counts move charge from anions to cations, so they compare only between sites with like neighbours, and to about 0.03 electron. In our tests an imbalance of under 0.2 electron followed the gradient poorly. In a few test crystals an s electron was worth about +3.6 mm/s of shift, and a p electron −0.4.", "The remaining notes are on the crystal's structure and ground state.", "The ground state's bands, in r²SCAN+rVV10, touch or overlap only slightly, and that functional can close a real gap."]}, "run_times": {"this_property": ["r²SCAN+rVV10 single point with electric field gradients, 2 runs (5 atoms): 8 s (1,323 k-points) and 11 s (2,700 k-points) on 16 vCPUs (AMD EPYC).", "r²SCAN+rVV10 single point (5 atoms, 578 k-points): 16 s on 4 vCPUs (AMD EPYC).", "Together these used 6.1 vCPU-minutes."]}}